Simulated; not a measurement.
{"material": "amorphous SiO₂/largely crystalline HfO₂ with an oxide layer of 75% Zr and 25% Sn", "family": "dipole layers between amorphous silica and largely crystalline hafnia", "design": {"dopant": "Zr", "codopant": "Sn", "share": 25}, "added_cations_1e14_per_cm2": {"Sn": 1.81, "Zr": 5.44}, "method": "Learned potentials made this structure. NEP89 quenched the two films, and PET-MAD relaxed them, and then, with every mass set to 25 u, melted the middle of the stack at 5000 K, held it at 3200 K for 4.5 ps, cooled it to 1400 K in 9 ps and then to 100 K, and relaxed it. r²SCAN at 500 eV (PAW, Γ point, dipole correction) then relaxed it for up to 12 steps, towards 0.12 eV/Å. Atoms tagged 0 stayed where the potentials put them, and those tagged 2 moved as one body. The undoped stacks' and crystalline oxides' values were calculated beforehand in the DFT code, with the same PAW files. A threshold shift is the vacuum step of a blank, which is the same stack with a layer of HfO₂, less this stack's.", "check_against_measurements": "This method missed its check: for six elements, differences between mean shifts were 0.32 V off, where 0.25 was allowed and predicting no change gives 0.44. That supports a large change's direction, and not its size. The other quantities are unchecked. No measured shift was compared for Sn. No measured shift was compared for Zr.", "limits": "There is no silicon channel, gate metal or fixed charge, and the layer was put at the interface by hand. The potentials have no explicit long-range electrostatics. PET-MAD's energies favour large dipoles more than r²SCAN's do, so it probably exaggerates differences between layers. The slab's free faces can set its gap. The melt's height is fixed by an assumed volume for each oxide, which the added thickness mostly repeats.", "note": "This is one small glass. Its step scatters from glass to glass by 0.6 to 1.2 V, depending on the layer, so only the mean of many is a prediction. A state's shares are as the DFT code divides it among the atoms, and another division would give other shares.", "zero_of_the_shifts": "The blank only adds HfO₂ to HfO₂, which should shift nothing, yet its vacuum step lies 0.26 ± 0.05 V from that of the stack with no layer, for an unknown cause. So the zero of these shifts is unsure by about that much, and those from the blank were mostly more negative than the measured ones. This layer's mean shift is negative from the blank and positive from the stack with no layer, so the calculation doesn't show which way it moves a threshold.", "threshold_shift_of_all_cells_V": {"mean": -0.15, "standard_error": 0.069, "cells": 124, "mean_from_the_stack_with_no_layer": 0.107}, "r2SCAN": {"vacuum_step_hafnia_less_silica_eV": -0.822, "slab_gap_eV": 3.554, "highest_filled_state_shares": {"O": 0.95, "Si": 0.0, "Hf": 0.05, "Zr": 0.0, "Sn": 0.0}, "lowest_empty_state_shares": {"O": 0.57, "Si": 0.01, "Hf": 0.09, "Zr": 0.04, "Sn": 0.29}, "threshold_shift_V": 0.048, "largest_force_left_eV_per_angstrom": 0.104, "dopants": {"Sn": {"effective_coordination_number": 5.19, "oxygen_bond_angstrom": 2.044, "share_of_its_oxygens_on_Si": 0.22, "share_of_its_oxygens_on_Hf": 0.67}, "Zr": {"effective_coordination_number": 5.09, "oxygen_bond_angstrom": 2.062, "share_of_its_oxygens_on_Si": 0.33, "share_of_its_oxygens_on_Hf": 0.58}}, "Si_O_Si_bridges": 42, "oxygens_on_one_Si": 12, "O_O_bonds": 0}, "structure_from_the_learned_potentials": {"cell_angstrom": [10.5, 10.5, 29.0], "elements": "O O O O O O Si O O O O Si O Si O O O O O O Si Si O O O Si O O Si Si O O Si O O O Si Si O O O Si O Si O Si O O O O O Si Si Si O O Si Si O Si O Si O Si O O O Si O O O Si O O O Hf O O O Hf Hf Hf O O O Hf Hf O O O O O O O O O O O Hf O O Hf O Hf O Hf O O Hf Hf O O Hf O O Hf Hf Hf O O O O O Hf Hf Hf O O O O O O Hf O O O Hf Hf O O Hf Hf O O O Zr Zr O O O O Sn O O O Zr O Zr Sn O O O O Zr Zr O O O", "tags": "100011010110110101000100011010111101001101001011100110001101101100100010121122221211212212122221111112212112212121122112222121111212211211122212111111111111111111111111", "positions_angstrom": [[10.391, 4.86, 12.748], [0.661, 9.747, 8.072], [6.392, 0.08, 5.807], [7.056, 6.276, 7.697], [9.313, 1.592, 11.772], [6.577, 4.349, 9.498], [3.548, 4.322, 8.319], [5.632, 0.998, 13.215], [1.014, 5.761, 5.449], [1.739, 9.178, 10.507], [9.401, 9.27, 14.331], [2.032, 4.522, 5.748], [6.795, 6.285, 14.118], [6.678, 9.403, 9.865], [0.21, 8.219, 5.954], [8.754, 2.23, 9.369], [8.786, 9.761, 6.797], [3.606, 5.386, 9.522], [6.623, 9.384, 8.222], [3.448, 2.837, 8.966], [7.683, 5.137, 8.628], [4.283, 8.901, 14.895], [4.848, 4.446, 7.35], [6.923, 8.059, 5.872], [3.56, 4.6, 5.096], [10.313, 6.095, 9.447], [4.792, 3.934, 11.398], [0.083, 6.417, 7.861], [1.573, 10.235, 9.32], [8.781, 2.547, 7.821], [6.924, 7.921, 10.422], [2.407, 5.146, 11.839], [5.718, 10.051, 12.522], [4.683, 6.495, 11.714], [0.452, 0.403, 5.694], [1.064, 2.901, 11.814], [10.4, 6.648, 6.25], [6.131, 1.59, 6.375], [0.532, 4.728, 10.002], [9.762, 9.325, 11.663], [1.228, 3.154, 5.299], [0.945, 4.53, 11.562], [7.602, 1.926, 6.934], [0.953, 1.858, 6.26], [0.303, 7.15, 10.576], [5.069, 4.354, 5.743], [8.728, 5.863, 9.629], [5.482, 9.991, 10.905], [6.904, 2.375, 11.209], [2.431, 1.623, 6.87], [10.278, 2.245, 7.314], [0.416, 1.424, 11.519], [8.14, 1.513, 10.649], [3.51, 1.493, 8.062], [5.62, 2.829, 5.423], [5.017, 1.381, 7.528], [8.79, 8.844, 12.885], [6.375, 3.891, 11.049], [8.871, 6.285, 5.764], [3.852, 5.254, 11.132], [0.806, 0.985, 10.039], [7.275, 6.494, 6.105], [8.658, 7.238, 12.65], [0.672, 8.448, 11.494], [2.263, 4.556, 7.36], [8.531, 4.134, 7.69], [7.823, 0.013, 10.206], [10.399, 9.663, 6.627], [6.222, 5.468, 5.35], [3.064, 0.186, 8.871], [1.225, 8.417, 12.999], [7.186, 9.444, 6.686], [2.078, 6.468, 18.202], [4.02, 10.191, 23.891], [9.189, 3.598, 14.79], [9.384, 7.881, 19.808], [9.256, 2.544, 21.89], [7.516, 7.75, 23.846], [7.522, 10.193, 23.894], [5.767, 3.792, 23.474], [5.91, 2.383, 19.761], [7.519, 1.133, 22.369], [5.585, 0.506, 18.423], [7.601, 1.208, 20.153], [4.018, 2.498, 23.841], [0.328, 0.075, 18.367], [4.022, 6.378, 22.368], [9.269, 0.014, 22.08], [7.191, 9.286, 12.795], [4.017, 4.941, 23.899], [5.655, 6.366, 17.76], [2.262, 2.538, 21.889], [0.522, 4.938, 23.904], [9.264, 7.792, 21.888], [5.771, 0.015, 22.077], [8.915, 9.532, 18.718], [2.826, 3.786, 18.503], [3.203, 9.092, 18.544], [2.133, 2.442, 19.787], [7.748, 6.643, 20.072], [6.187, 3.515, 15.178], [5.772, 9.043, 23.466], [5.765, 2.541, 21.886], [2.608, 3.352, 16.386], [7.517, 4.942, 23.903], [9.15, 2.728, 19.724], [9.567, 6.66, 15.23], [0.512, 2.496, 23.844], [9.266, 3.792, 23.478], [3.89, 0.082, 17.507], [5.771, 5.262, 22.084], [3.999, 1.822, 16.24], [7.519, 6.381, 22.374], [0.495, 3.794, 19.782], [3.822, 6.568, 20.219], [2.273, 9.04, 23.467], [0.523, 6.375, 22.371], [7.546, 0.347, 17.829], [6.996, 2.6, 17.996], [2.278, 7.787, 21.882], [7.512, 2.499, 23.847], [4.026, 7.748, 23.839], [9.271, 5.265, 22.092], [2.245, 7.805, 19.735], [4.019, 1.129, 22.366], [0.387, 5.226, 18.325], [0.465, 6.578, 20.231], [9.016, 4.229, 18.228], [0.432, 1.276, 20.171], [0.528, 7.746, 23.838], [7.458, 5.214, 16.621], [2.271, 5.26, 22.081], [9.27, 9.044, 23.472], [2.118, 1.157, 18.076], [3.901, 4.85, 16.386], [0.52, 10.187, 23.897], [7.185, 5.212, 18.794], [6.558, 6.906, 12.12], [7.546, 3.818, 20.272], [2.267, 0.012, 22.078], [0.518, 1.128, 22.371], [2.268, 3.791, 23.474], [0.78, 1.3, 15.382], [5.772, 7.79, 21.882], [5.076, 10.06, 15.792], [0.95, 9.885, 14.53], [0.5, 2.724, 14.093], [9.606, 6.92, 18.004], [7.502, 1.263, 15.895], [0.927, 0.775, 12.913], [7.198, 4.986, 11.933], [5.652, 1.567, 15.103], [4.699, 9.05, 13.306], [0.82, 4.15, 16.748], [5.349, 4.274, 19.248], [8.796, 5.546, 13.921], [2.182, 3.52, 14.449], [9.176, 8.238, 16.422], [7.972, 3.261, 16.362], [4.601, 7.417, 15.353], [9.374, 1.466, 17.99], [7.511, 9.176, 16.664], [0.293, 9.454, 16.605], [5.647, 5.718, 15.743], [3.962, 5.544, 18.477], [3.989, 1.669, 20.21], [2.772, 9.417, 15.248], [0.656, 9.102, 19.705]]}, "structure_after_r2SCAN": {"cell_angstrom": [10.5, 10.5, 29.0], "elements": "O O O O O O Si O O O O Si O Si O O O O O O Si Si O O O Si O O Si Si O O Si O O O Si Si O O O Si O Si O Si O O O O O Si Si Si O O Si Si O Si O Si O Si O O O Si O O O Si O O O Hf O O O Hf Hf Hf O O O Hf Hf O O O O O O O O O O O Hf O O Hf O Hf O Hf O O Hf Hf O O Hf O O Hf Hf Hf O O O O O Hf Hf Hf O O O O O O Hf O O O Hf Hf O O Hf Hf O O O Zr Zr O O O O Sn O O O Zr O Zr Sn O O O O Zr Zr O O O", "tags": "100011010110110101000100011010111101001101001011100110001101101100100010121122221211212212122221111112212112212121122112222121111212211211122212111111111111111111111111", "positions_angstrom": [[10.355, 4.851, 12.548], [0.661, 9.747, 8.072], [6.392, 0.08, 5.807], [7.056, 6.276, 7.697], [9.298, 1.466, 11.756], [6.584, 4.298, 9.461], [3.548, 4.322, 8.319], [5.405, 0.748, 13.244], [1.014, 5.761, 5.449], [1.827, 9.03, 10.392], [9.669, 9.069, 14.274], [2.032, 4.522, 5.748], [6.833, 5.998, 14.069], [6.728, 9.346, 9.855], [0.21, 8.219, 5.954], [8.765, 2.222, 9.37], [8.786, 9.761, 6.797], [3.619, 5.384, 9.512], [6.623, 9.384, 8.222], [3.448, 2.837, 8.966], [7.683, 5.137, 8.628], [4.584, 8.53, 14.794], [4.848, 4.446, 7.35], [6.923, 8.059, 5.872], [3.56, 4.6, 5.096], [10.335, 5.994, 9.418], [4.796, 3.82, 11.329], [0.083, 6.417, 7.861], [1.599, 10.177, 9.31], [8.781, 2.547, 7.821], [6.903, 7.883, 10.499], [2.393, 4.966, 11.772], [5.938, 9.947, 12.484], [4.634, 6.36, 11.74], [0.452, 0.403, 5.694], [1.023, 2.79, 11.834], [10.4, 6.648, 6.25], [6.131, 1.59, 6.375], [0.525, 4.575, 9.886], [9.906, 9.165, 11.601], [1.228, 3.154, 5.299], [0.931, 4.395, 11.453], [7.602, 1.926, 6.934], [0.953, 1.858, 6.26], [0.412, 6.98, 10.56], [5.069, 4.354, 5.743], [8.741, 5.844, 9.631], [5.574, 9.974, 10.896], [6.896, 2.26, 11.17], [2.431, 1.623, 6.87], [10.278, 2.245, 7.314], [0.393, 1.302, 11.549], [8.16, 1.424, 10.61], [3.51, 1.493, 8.062], [5.62, 2.829, 5.423], [5.017, 1.381, 7.528], [8.914, 8.807, 12.853], [6.381, 3.788, 10.996], [8.871, 6.285, 5.764], [3.842, 5.132, 11.108], [0.824, 0.875, 10.084], [7.275, 6.494, 6.105], [8.521, 7.24, 12.696], [0.805, 8.301, 11.42], [2.263, 4.556, 7.36], [8.531, 4.134, 7.69], [7.916, -0.07, 10.106], [10.399, 9.663, 6.627], [6.222, 5.468, 5.35], [3.064, 0.186, 8.871], [1.433, 8.276, 12.89], [7.186, 9.444, 6.686], [2.25, 5.999, 17.993], [4.205, 9.662, 23.698], [9.286, 3.346, 14.588], [9.591, 7.346, 19.605], [9.441, 2.016, 21.696], [7.701, 7.222, 23.652], [7.707, 9.665, 23.7], [5.952, 3.263, 23.28], [6.104, 1.869, 19.574], [7.704, 0.605, 22.175], [5.864, -0.021, 18.33], [7.822, 0.714, 19.968], [4.203, 1.969, 23.647], [0.55, -0.428, 18.258], [4.207, 5.85, 22.174], [9.454, -0.514, 21.886], [7.541, 9.702, 12.747], [4.202, 4.413, 23.706], [5.777, 5.924, 17.655], [2.447, 2.009, 21.695], [0.707, 4.409, 23.71], [9.449, 7.263, 21.694], [5.956, -0.514, 21.883], [9.152, 8.998, 18.469], [2.807, 3.368, 18.294], [3.368, 8.624, 18.404], [2.291, 1.961, 19.617], [7.94, 6.137, 19.874], [6.376, 3.14, 15.049], [5.957, 8.514, 23.272], [5.95, 2.013, 21.692], [2.751, 2.782, 16.235], [7.702, 4.414, 23.71], [9.322, 2.237, 19.55], [9.726, 6.316, 15.046], [0.697, 1.967, 23.65], [9.451, 3.264, 23.284], [4.133, -0.36, 17.477], [5.956, 4.734, 21.89], [4.271, 1.406, 16.272], [7.704, 5.853, 22.18], [0.63, 3.288, 19.586], [3.98, 6.044, 20.039], [2.458, 8.511, 23.273], [0.708, 5.847, 22.177], [7.783, -0.118, 17.628], [7.178, 2.105, 17.791], [2.463, 7.258, 21.688], [7.697, 1.971, 23.653], [4.211, 7.22, 23.646], [9.456, 4.737, 21.898], [2.421, 7.289, 19.555], [4.204, 0.6, 22.172], [0.606, 4.692, 18.085], [0.654, 6.043, 20.035], [9.182, 3.735, 18.014], [0.639, 0.777, 20.013], [0.713, 7.218, 23.644], [7.602, 4.832, 16.494], [2.456, 4.731, 21.887], [9.455, 8.516, 23.278], [2.312, 0.692, 17.94], [4.082, 4.329, 16.265], [0.705, 9.658, 23.703], [7.319, 4.735, 18.619], [6.485, 6.799, 12.169], [7.708, 3.325, 20.07], [2.452, -0.517, 21.884], [0.703, 0.599, 22.177], [2.453, 3.263, 23.28], [1.314, 1.129, 15.365], [5.957, 7.262, 21.688], [5.341, 9.651, 15.757], [1.217, 9.666, 14.446], [0.721, 2.574, 14.136], [9.869, 6.43, 17.794], [7.758, 0.88, 15.696], [0.923, 0.651, 12.929], [7.202, 4.881, 11.877], [5.857, 1.213, 15.081], [5.306, 8.594, 13.253], [0.909, 3.65, 16.423], [5.481, 3.728, 19.038], [8.801, 5.304, 13.751], [2.46, 3.285, 14.316], [9.453, 7.853, 16.265], [8.162, 2.905, 16.196], [4.689, 7.036, 15.291], [9.601, 0.959, 17.85], [7.761, 8.757, 16.423], [0.613, 9.077, 16.438], [5.75, 5.314, 15.651], [4.102, 5.025, 18.302], [4.16, 1.158, 19.969], [3.091, 9.164, 14.928], [0.835, 8.586, 19.578]]}, "run_times": ["melt and quench of 2 cells with the learned potential PET-MAD, 64 runs (168 atoms): 4,384 to 7,392 s each on 4 vCPUs (AMD EPYC).", "r²SCAN relaxation, 128 runs (168 atoms): 112 to 1,447 s each on 16 vCPUs (AMD EPYC, Intel Xeon).", "HSE06 single point, 4 runs (168 atoms): 461 to 690 s each on 16 vCPUs (AMD EPYC, Intel Xeon)."]}